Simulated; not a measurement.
{"formula": "Rb3La2NdO6", "space_group": "C2/m", "property": "relaxed structure and formation energy", "method": {"name": "r²SCAN", "program": "our DFT code", "known_error": "On compounds of trivalent lanthanides with 4f in the core in our tests, it missed measured volumes by 1.5% and five formation enthalpies by 0.1 eV per atom on average. Its competing phases and elements may have used any of our builds. Put on one zero, their energies agreed within 0.13 meV per atom in nine of ten, but about one magnetic run in fifty ended in another state."}, "notes": ["A learned potential took the relaxation's first steps, and DFT finished it. No distortion of lower symmetry was looked for, except any that an order of spins or orbitals brings, so the crystal may be unstable against one.", "The hull is built from a list of measured and predicted phases of these elements, in the same method. Most of those were relaxed by a learned potential and then loosely by DFT, which in a few left the potential's cell as it was.", "A label such as Rb1 counts that element's sites, in the structure's order.", "Our list of phases has no other structure of this formula, so none was compared.", "Nd is calculated as trivalent, with its 4f electrons held in the core, so their moment and levels are left out. Its PAW file is pslibrary's, regenerated with an added f projector that was set by agreement with VASP.", "Holding 4f in the core leaves false steps in formation energy from one lanthanide to the next. In our tests against measurement, and relative to La₂O₃, the sesquioxides in plain r²SCAN are bound too weakly by 0.4 eV for each Pr, 0.25 for Nd and 0.1 for Sm, and too strongly by up to 0.1 for Tb to Er and 0.2 for Tm. Gd's and Lu's, with 4f in the valence, are 0.15 and 0.2 too weak on that scale. The steps are smaller in alloys. The energy above the hull mostly cancels these steps. A frozen 4f shell overstates the lanthanides' contraction. In our r²SCAN tests against measured cells, insulators' volumes were typically 2% too large with Pr or Nd and 1 to 2% too small with Dy to Tm, against 0.5% too large with Y, La or Lu.", "The gap in r²SCAN is usually too narrow, but the 4f levels that are left out, above all Pr's and Tb's, can really lie inside a wide gap, and make the real one narrower still."], "values": {"formation_energy_eV_per_atom": -2.814, "energy_above_hull_meV_per_atom": 0, "band_gap_eV": 3.86, "gap_is_direct": false, "least_direct_gap_eV": 3.88, "density_g_per_cm3": 5.51, "volume_Å3_per_atom": 19.47, "magnetic_order_without_4f_moments": "none", "dimensions_of_bonding": 3, "is_polar": false, "nearest_neighbours_Å": {"Nd–O": 2.43, "La–O": 2.46, "Rb–O": 2.97}, "neighbours": {"Rb1": "6 O (4 at 2.97 and 2 at 3.00 Å) [RbO₆ octahedron, angles 76 to 104°]", "Rb2": "6 O (4 at 2.97 and 2 at 3.01 Å) [RbO₆ octahedron, angles 76 to 104°]", "La": "6 O at 2.46 Å [LaO₆ octahedron, angles 81 to 98°]", "Nd": "6 O at 2.43 Å [NdO₆ octahedron, angles 82 to 98°]", "O1": "1 Nd at 2.43 Å, 2 La at 2.46 Å and 3 Rb (2 at 2.97 and 1 at 3.00 Å)", "O2": "1 Nd at 2.43 Å, 2 La at 2.46 Å and 3 Rb (2 at 2.97 and 1 at 3.01 Å)"}, "shortest_distances_of_other_pairs_Å": {"Rb–Rb": 3.7, "La–La": 3.71, "La–Nd": 3.71, "Rb–Nd": 3.91, "Rb–La": 3.91}, "lowest_mixture_of_other_formulas": [{"formula": "RbLaO2", "space_group": "R-3m", "share_of_atoms": 0.667, "formation_energy_eV_per_atom": -2.827, "structure_is_from": "the Materials Project"}, {"formula": "RbNdO2", "space_group": "R-3m", "share_of_atoms": 0.333, "formation_energy_eV_per_atom": -2.788, "structure_is_from": "the Materials Project"}], "energy_above_that_mixture_meV_per_atom": 0}, "structure": {"cell": {"a": 6.419, "b": 11.119, "c": 6.886, "beta": 108.1}, "sites": [["Rb", "2a", 0, 0, 0], ["Rb", "4g", 0, 0.3338, 0], ["La", "4h", 0, 0.1667, 0.5], ["Nd", "2d", 0, 0.5, 0.5], ["O", "4i", 0.2319, 0, 0.6826], ["O", "8j", 0.2253, 0.3355, 0.6826]], "relaxed_in": "r²SCAN", "before_relaxation": {"source": "a calculated one from the Alexandria database", "space_group": "C2/m", "cell": {"a": 6.451, "b": 11.175, "c": 6.944, "beta": 108.03}, "sites": [["Rb", "2a", 0, 0, 0], ["Rb", "4g", 0, 0.3339, 0], ["La", "4h", 0, 0.1667, 0.5], ["Nd", "2d", 0, 0.5, 0.5], ["O", "4i", 0.2306, 0, 0.6807], ["O", "8j", 0.225, 0.3352, 0.6808]]}}, "notes_on_the_results": {"notes": ["Through its 6 O, La shares edges with 3 La and 3 Nd. Through its 6 O, Nd shares edges with 6 La. That count leaves out Rb.", "The formation energy is relative to bcc Rb, double hcp La, double hcp Nd and O₂ molecules.", "No moments survive from a start with parallel spins.", "The band gap is indirect, from a point near k = (0.06, 0, 0.24) to the zone-boundary point k = (0, 1, 0). The least direct gap lies at the zone-boundary point k = (0.5, 0.5, −0.5). Here k is in the reciprocal axes of the conventional cell."]}, "run_times": {"relaxation_and_ground_state": ["The learned potential PET-OMat, first guess at the structure, which DFT may not use (12 atoms): 6 s on 4 vCPUs (AMD EPYC).", "Our DFT code, r²SCAN single point, 2 runs (12 atoms): 16 s (36 k-points, spin-polarised) and 24 s (180 k-points) on 4 vCPUs (Intel Xeon).", "Our DFT code, r²SCAN relaxation (12 atoms, 36 k-points, 5 steps): 17 s on 4 vCPUs (Intel Xeon).", "Our DFT code, r²SCAN single point with band energies (12 atoms, 36 k-points, bands at 97 k-points): 13 s on 16 vCPUs (Intel Xeon).", "Our DFT code, r²SCAN single point with band energies, 2 runs (12 atoms, 36 k-points, bands at 45 k-points): 19 to 32 s each on 4 vCPUs (Intel Xeon).", "Together these used 11 vCPU-minutes."]}}